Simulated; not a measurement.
{"formula": "Ce2MgPd3Si4", "space_group": "P-4m2", "property": "vacancy", "of": {"defect": "Si vacancy", "charge": 0}, "method": {"name": "r²SCAN supercell, relaxed in a fixed cell", "program": "dft", "known_error": "In 25 pure metals the vacancy's energy was 0.3 eV from the measured one on average and up to 1.1 eV off; no alloy or metallic compound was checked, and of magnetic compounds only two oxides, whose O vacancies were 0.3 and 0.9 eV too high."}, "notes": ["An element's sites are numbered in the order in which the structure lists them.", "The remaining notes are on the crystal's structure and ground state.", "r²SCAN leaves the 4f electron of trivalent Ce at the Fermi level, which can make an insulator a metal. A partly filled 4f shell has several states in r²SCAN, and a calculation can end in one that is up to 0.1 eV per atom above the lowest.", "r²SCAN can give a metal moments that are too large, or that the real one lacks, and can choose the wrong order."], "caution": "Some of these results are doubtful; see the notes after them.", "values": {"formation_energy_with_its_atom_put_in_its_element_eV": null, "element_as": null, "change_of_net_moment_muB": null}, "structure": {"cell": {"a": 4.209, "c": 10.423}, "sites": [["Ce", "2g", 0, 0.5, 0.2602], ["Mg", "1a", 0, 0, 0], ["Pd", "1b", 0.5, 0.5, 0], ["Pd", "2g", 0, 0.5, 0.6161], ["Si", "1c", 0.5, 0.5, 0.5], ["Si", "1d", 0, 0, 0.5], ["Si", "2g", 0, 0.5, 0.8505]], "relaxed_in": "r²SCAN", "starting_structure": "a calculated one from the Alexandria database"}, "ground_state": {"method": "r²SCAN", "program": "dft", "energy_above_hull_meV_per_atom": 43, "magnetic_order": "antiferromagnetic"}, "notes_on_the_results": {"notes": ["Those differ slightly, which adds to the error of any difference between the runs, and can by itself fail a check.", "Another defect let the crystal relax to a form that is 4 meV per atom lower, so the crystal may be unstable, though in a metal so small a gain may come from the sampling of k-points.", "Its energy isn't settled. The relaxation of its likeliest form didn't finish, and that may lie lower than the rest. In a supercell of 80 atoms that repeats every 11.9 Å, the calculation gave 0.88 eV for the vacancy on Si2, against Si (space group Fd-3m). The cell's net moment changed by 0.09 μB. A lone vacancy's energy in this crystal may be very different, so nothing here counts as a value. A learned potential (PET-OMat) gave DFT its first guess."]}, "run_times": {"this_property": ["The learned potential PET-OMat, relaxations of a supercell with a vacancy (79 atoms, 4 defect positions): 56 s on 16 vCPUs (AMD EPYC).", "r²SCAN relaxation in a fixed cell, with its SCF unconverged, 5 runs (16 k-points, spin-polarised): from 33 min (80 atoms, 3 steps) to 62 min (79 atoms) on 16 vCPUs, summing to 3.8 h.", "r²SCAN relaxation in a fixed cell, unfinished, 3 runs (79 atoms, 16 k-points, spin-polarised): 5.0 h each on 32 vCPUs (Intel Xeon), summing to 15 h.", "r²SCAN relaxation in a fixed cell, 2 runs (16 k-points, spin-polarised): 90 min (79 atoms, 5 steps) and 2.3 h (80 atoms, 4 steps) on 32 vCPUs (Intel Xeon).", "r²SCAN relaxation in a fixed cell (79 atoms, 16 k-points, spin-polarised, 4 steps): 7.7 min on 16 vCPUs (Intel Xeon).", "r²SCAN single point, 3 runs (spin-polarised): from 9.0 min (40 atoms, 32 k-points) to 72 min (79 atoms, 5×5×5 k-mesh) on 16 vCPUs, summing to 1.7 h.", "r²SCAN single point (79 atoms, 16 k-points, spin-polarised): 54 min on 32 vCPUs (AMD EPYC).", "r²SCAN single point, with its SCF unconverged (79 atoms, 16 k-points, spin-polarised): 21 min on 16 vCPUs (Intel Xeon).", "r²SCAN single point, 2 runs (79 atoms, spin-polarised): 5.5 min (16 k-points) and 33 min (5×5×5 k-mesh) on 16 vCPUs.", "Together these used 735 vCPU-hours.", "Its runs, timed or not, include those on the perfect crystal, but not any shared ones behind its element's energy."]}}